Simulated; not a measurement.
{"formula": "Cs2HfI6", "space_group": "Fm-3m", "property": "band gap", "method": {"name": "HSE06, without phonons or spin–orbit coupling, but for the values that name the coupling", "program": "dft", "known_error": "In our tests on 150 semiconductors to which it gave 1 to 4 eV, HSE06 missed the measured gap by 0.3 eV on average, and was up to about 1 eV too narrow in ionic ones."}, "notes": ["The change that spin–orbit coupling makes to the gap is from HSE06 made self-consistent with it.", "In our tests on 16 gaps under 4 eV, HSE06 with the coupling was 0.2 eV narrower than measured on average, and it can be 1 eV narrower in an ionic crystal."], "structure": {"cell": {"a": 11.579}, "sites": [["Cs", "8c", 0.25, 0.25, 0.25], ["Hf", "4a", 0, 0, 0], ["I", "24e", 0.2456, 0, 0]], "relaxed_in": "r²SCAN+rVV10", "starting_structure": "a measured one from the Crystallography Open Database"}, "values": {"band_gap_eV": 3.03, "gap_type": "indirect, but nearly direct", "valence_top_at": "Γ", "conduction_bottom_at": "X", "least_direct_gap_eV": 3.05, "least_direct_gap_at": "Γ", "band_gap_with_spin_orbit_eV": 2.79, "gap_type_with_spin_orbit": "direct, or nearly so", "least_direct_gap_with_spin_orbit_eV": 2.79}, "ground_state": {"method": "r²SCAN+rVV10", "program": "dft", "energy_above_hull_meV_per_atom": 0, "band_gap_eV": 2.41, "band_gap_with_spin_orbit_eV": 2.19, "magnetic_order": "none"}, "run_times": {"this_property": ["HSE06 single point with band energies (9 atoms, 3×3×3 k-mesh, bands at 4 k-points): 29 s on 16 vCPUs (AMD EPYC).", "HSE06 single point (9 atoms, 2×2×2 k-mesh): 15 s on 16 vCPUs (AMD EPYC).", "HSE06+SOC single point (9 atoms, 2×2×2 k-mesh): 29 s on 16 vCPUs (AMD EPYC).", "Together these used 19 vCPU-minutes."]}}